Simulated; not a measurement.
{"formula": "SiO2", "space_group": "P-1", "property": "spin–orbit splittings at the band edges", "method": {"name": "r²SCAN with spin–orbit coupling", "program": "dft", "known_error": "In our tests on 11 semiconductors with no atom heavier than tellurium, r²SCAN's split-off energies were typically 5% under the measured ones (in Carrier and Wei, arXiv:cond-mat/0403409), while its gaps are usually too narrow, and its spin splittings have had only one test against measurement (Sakano et al., arXiv:1205.3005)."}, "notes": ["The bands, and so the gap, were made self-consistent with spin–orbit coupling, with no atom moved.", "The crystal has an inversion, which with time reversal keeps every level twofold, so no band's spins are split.", "Coordinates of k are in the reciprocal axes of the conventional cell.", "The remaining notes are on the crystal's structure and ground state.", "The gap in r²SCAN is typically 20 to 30% too narrow, by our tests."], "caution": "The crystal's structure or ground state is in some doubt; see the notes after the results.", "structure": {"cell": {"a": 7.376, "b": 11.418, "c": 11.572, "alpha": 104.87, "beta": 94.34, "gamma": 96.11}, "sites": [["Si", "2i", 0.0429, 0.2385, 0.0688], ["Si", "2i", 0.0793, 0.5355, 0.7413], ["Si", "2i", 0.2206, 0.4109, 0.9296], ["Si", "2i", 0.3007, 0.5585, 0.377], ["Si", "2i", 0.3331, 0.8654, 0.0569], ["Si", "2i", 0.3776, 0.6364, 0.1415], ["Si", "2i", 0.4065, 0.1435, 0.1447], ["Si", "2i", 0.4338, 0.6403, 0.6412], ["O", "2i", 0.0202, 0.6582, 0.8247], ["O", "2i", 0.0807, 0.5253, 0.367], ["O", "2i", 0.1051, 0.4373, 0.8176], ["O", "2i", 0.1145, 0.297, 0.9651], ["O", "2i", 0.1317, 0.8631, 0.9896], ["O", "2i", 0.2016, 0.1761, 0.1239], ["O", "2i", 0.2419, 0.5303, 0.0435], ["O", "2i", 0.2685, 0.5681, 0.6892], ["O", "2i", 0.3265, 0.7689, 0.1369], ["O", "2i", 0.3573, 0.624, 0.275], ["O", "2i", 0.3717, 0.6497, 0.5076], ["O", "2i", 0.3911, 0.4332, 0.3598], ["O", "2i", 0.3989, 0.0012, 0.142], ["O", "2i", 0.4167, 0.3772, 0.8908], ["O", "2i", 0.4772, 0.8272, 0.9597], ["O", "2i", 0.4922, 0.7766, 0.7267]], "relaxed_in": "r²SCAN", "starting_structure": "a calculated one from the Materials Project"}, "values": {"r²SCAN_gap_without_the_coupling_eV": 6.58, "r²SCAN_gap_with_the_coupling_eV": 6.58, "valence_top_at": "zone-boundary point k = (0, 0, 0.5)", "conduction_bottom_at": "Γ", "valence_spin_splitting_meV": 0, "valence_spin_splitting_coefficient_α_eV_Å": 0, "conduction_spin_splitting_meV": 0, "conduction_spin_splitting_coefficient_α_eV_Å": 0}, "measured": ["Measured on SiO2 (phase not stated): band gap 9.0 eV (300 K).", "Measured on SiO2 (quartz, P3121): band gap 9.0 eV (approximate)."], "ground_state": {"method": "r²SCAN", "program": "dft", "energy_above_hull_meV_per_atom": 19, "magnetic_order": "none"}, "notes_on_the_results": {"notes": ["Without the coupling, neither edge is a threefold level that lies clear of the other bands, so no split-off energy is given.", "The remaining notes are on the crystal's structure and ground state.", "The crystal lies 19 meV per atom above another structure of this formula, a measured one (COD 9005017) in space group P3_221."]}, "run_times": {"this_property": ["r²SCAN+SOC single point with band energies (48 atoms, 12 k-points, with a search for the band edges over many further k-points): 53 s on 16 vCPUs (AMD EPYC)."]}}